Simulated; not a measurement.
{"formula": "Y5Rh4Au", "space_group": "P4/mmm", "property": "orbital make-up of the electronic states", "method": {"name": "r²SCAN, with Löwdin's projections of the states", "program": "our DFT code", "known_error": "In our tests on 61 crystals, our DFT code and VASP agreed within 0.05 eV on a centre and 1 point on a share nine times in ten, but another choice of orbitals often changes a share by 10 to 60% of itself, and typically moves a centre by 0.1 eV, or by 0.3 for an early metal's d and 0.7 for a metal's p."}, "notes": ["Our DFT code projects the states on free atoms' orbitals, made orthogonal by Löwdin's method, and our own script averages over energy, so counts and shares are approximate.", "A shell's centre is the mean energy of the middle 80% of its filled states, over all its element's atoms, and its marks are the means around their 10% and 90% points. Its count includes its share of the bonds, so a formally empty shell has one too.", "Energies are from the Fermi level, and states are counted down to −12 eV, or −17 for Y 4d. A shell may have gaps between its marks, so its centre is a mean and needn't be a level. Weight in a distant band can pull a mark far out, and the centre too.", "Densities of states are of both spins, and are converged to about 5%, except beside narrow peaks and in dips. Those at the Fermi level are averaged over about 0.1 eV, so beside a steep edge they take in its tail.", "The rest of the states lies in shells that aren't named, such as most elements' outer s, or in no orbital, as between the atoms. Most metals' empty p shells aren't projected on, so their neighbours' counts and shares take in part of that weight.", "The d shell of Y is wide enough to take in part of the neighbours' states, so its weight in the filled states and at the Fermi level can be too high.", "These states are calculated without spin–orbit coupling, which would split Au 5d."], "structure": {"cell": {"a": 3.417, "c": 17.619}, "sites": [["Y", "1a", 0, 0, 0], ["Y", "2g", 0, 0, 0.1952], ["Y", "2g", 0, 0, 0.3901], ["Rh", "2h", 0.5, 0.5, 0.0977], ["Rh", "2h", 0.5, 0.5, 0.2939], ["Au", "1d", 0.5, 0.5, 0.5]], "relaxed_in": "r²SCAN", "starting_structure": "a calculated one from the Alexandria database"}, "values": {"filled_shells": {"Y 4d": {"electrons_per_atom": 2.0, "centre_eV": -2.52, "lower_mark_eV": -4.3, "upper_mark_eV": -0.6}, "Rh 4d": {"electrons_per_atom": 8.4, "centre_eV": -2.49, "lower_mark_eV": -3.5, "upper_mark_eV": -1.5}, "Au 5d": {"electrons_per_atom": 9.6, "centre_eV": -5.02, "lower_mark_eV": -5.5, "upper_mark_eV": -3.9}}, "states_at_the_fermi_level_per_eV_per_atom": 0.46, "mean_states_per_eV_per_atom_in_ranges_from_the_fermi_level": {"−1.5 to 0 eV": 0.47, "−0.3 to 0 eV": 0.43, "0 to 0.3 eV": 0.51, "0 to 1.5 eV": 0.69}, "shares_at_the_fermi_level_percent": {"Y 4d": 43, "Rh 4d": 31, "Au 5d": 2, "the rest": 23}, "states_at_the_fermi_level_per_eV_per_atom_of_its_element": {"Y 4d": 0.4, "Rh 4d": 0.36, "Au 5d": 0.087}}, "ground_state": {"method": "r²SCAN", "program": "our DFT code", "energy_above_hull_meV_per_atom": 9, "magnetic_order": "none"}, "notes_on_the_results": {"notes": ["Within 1.5 eV of the Fermi level the density of states, per eV and atom and averaged over about 0.1 eV, is highest (0.91) at +1.35 eV. Within 1.5 eV of the Fermi level it is lowest (0.40) at −0.70 eV."]}, "run_times": {"this_property": ["Our DFT code, r²SCAN single point with density of states (10 atoms, 300 k-points, 1,444-point k-mesh for the density of states): 19 s on 16 vCPUs (AMD EPYC)."]}}